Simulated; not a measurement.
{"formula": "CaZnInBr5", "space_group": "C2/c", "property": "relaxed structure and formation energy", "method": {"name": "r²SCAN+rVV10", "program": "dft"}, "notes": ["A learned potential took the relaxation's first steps, and DFT finished it. No distortion of lower symmetry was looked for, except any that an order of spins or orbitals brings, so the crystal may be unstable against one.", "The hull is built from a list of measured and predicted phases of these elements, in the same method. Most of those were relaxed by a learned potential and then loosely by DFT, which in a few left the potential's cell as it was.", "A label such as Br1 counts that element's sites, in the structure's order.", "Our list of phases has no other structure of this formula, so none was compared.", "The gap of a halide in r²SCAN+rVV10 is typically 25 to 35% too narrow, by our tests."], "values": {"formation_energy_eV_per_atom": -1.394, "energy_above_hull_meV_per_atom": 34, "cohesive_energy_eV_per_atom": 3.14, "band_gap_eV": 3.49, "gap_is_direct": false, "least_direct_gap_eV": 3.52, "density_g_per_cm3": 3.94, "volume_Å3_per_atom": 32.67, "magnetic_order": "none", "dimensions_of_bonding": 3, "is_polar": false, "nearest_neighbours_Å": {"Zn–Br": 2.41, "Ca–Br": 2.77, "In–Br": 3.11}, "neighbours": {"Ca": "6 Br (2 at 2.77, 2 at 2.92 and 2 at 2.94 Å) [CaBr₆ octahedron, angles 83 to 97°]", "Zn": "4 Br (2 at 2.41 and 2 at 2.42 Å) [ZnBr₄ tetrahedron, angles 102 to 114°]", "In": "5 Br (1 at 3.11, 2 at 3.24 and 2 at 3.40 Å) [2 more Br at 3.88 Å]", "Br1": "2 Ca at 2.77 Å (129° apart) and 1 In at 3.11 Å", "Br2": "1 Zn at 2.41 Å, 1 Ca at 2.92 Å and 1 In at 3.24 Å", "Br3": "1 Zn at 2.42 Å, 1 Ca at 2.94 Å and 1 In at 3.40 Å"}, "lowest_mixture_of_other_formulas": [{"formula": "CaInBr3", "space_group": "Cmcm", "share_of_atoms": 0.625, "formation_energy_eV_per_atom": -1.678, "structure_is_from": "the Materials Project"}, {"formula": "ZnBr2", "space_group": "I4_1/acd", "share_of_atoms": 0.375, "formation_energy_eV_per_atom": -1.011, "structure_is_from": "the Materials Project"}], "energy_above_that_mixture_meV_per_atom": 34}, "structure": {"cell": {"a": 9.249, "b": 12.291, "c": 10.014, "beta": 113.29}, "sites": [["Ca", "4a", 0, 0, 0], ["Zn", "4e", 0, 0.3184, 0.25], ["In", "4e", 0, 0.6508, 0.25], ["Br", "4e", 0, 0.9038, 0.25], ["Br", "8f", 0.1284, 0.2106, 0.1277], ["Br", "8f", 0.1793, 0.4277, 0.4474]], "relaxed_in": "r²SCAN+rVV10", "before_relaxation": {"source": "a calculated one from the Alexandria database", "space_group": "C2/c", "cell": {"a": 9.547, "b": 12.507, "c": 10.391, "beta": 114.26}, "sites": [["Ca", "4a", 0, 0, 0], ["Zn", "4e", 0, 0.3178, 0.25], ["In", "4e", 0, 0.6571, 0.25], ["Br", "4e", 0, 0.9114, 0.25], ["Br", "8f", 0.1216, 0.2112, 0.1264], ["Br", "8f", 0.1793, 0.4337, 0.4354]]}}, "notes_on_the_results": {"notes": ["Through its 6 Br, Ca shares edges with 2 In, and corners with 2 Ca (Ca–Br–Ca 129°), 4 Zn and 2 In. Through its 4 Br, Zn shares an edge with 1 In, and corners with 4 Ca and 2 In. Through its 5 Br, In shares edges with 2 Ca and 1 Zn, and corners with 2 Ca and 2 Zn.", "The formation energy is relative to fcc Ca, hcp Zn, fcc In and solid Br₂.", "No moments survive from a start with parallel spins.", "The band gap is indirect, from Γ to a point near k = (0.25, 0, −0.27). At their nearest, the two edges' k-points lie 0.20 Å⁻¹ apart. The least direct gap lies at a point near k = (0.21, 0, −0.24). Here k is in the reciprocal axes of the conventional cell."], "on_the_method": {"known_error": "On compounds with a large volume per atom in our tests, it missed measured formation enthalpies by 0.06 eV per atom and volumes by 1.7% on average. Its competing phases and elements may have used any of our builds. Put on one zero, their energies agreed within 0.13 meV per atom in nine of ten, but about one magnetic run in fifty ended in another state."}}, "run_times": {"relaxation_and_ground_state": ["The learned potential PET-MAD, first guess at the structure, which DFT may not use (16 atoms): 12 s on 4 vCPUs (AMD EPYC).", "r²SCAN+rVV10 single point (16 atoms, 3×3×3 k-mesh, spin-polarised): 16 s on 16 vCPUs (Intel Xeon).", "r²SCAN+rVV10 relaxation, 2 runs (16 atoms): 7 s (3×3×3 k-mesh, 6 steps) and 15 s (84 k-points, 2 steps) on 16 vCPUs.", "r²SCAN+rVV10 single point with band energies, 2 runs (16 atoms, 3×3×3 k-mesh): 12 s (bands at 16 k-points) and 15 s (bands at 52 k-points) on 16 vCPUs (Intel Xeon).", "Together these used 18 vCPU-minutes."]}}